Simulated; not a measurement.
{"material": "NbN on AlN(10-10)", "family": "contacts to nitride semiconductors", "design": {"semiconductor": "AlN", "face": "(10-10)", "contact": "NbN"}, "name": "NbN on AlN(10-10)", "semiconductor": "AlN", "semiconductor_face": "(10-10)", "contact": "NbN", "contact_structure": "rock salt", "contact_space_group": "Fm-3m", "spin": "none, so any magnetic order is left out", "terminating_element": null, "segregated_element": null, "method": "Periodic cells of alternating semiconductor and contact, each with two interfaces and its own orientation of the contact, which takes the strain. The learned potential PET-MAD chose each cell's endings and arrangement. Our DFT code then relaxed all but the semiconductor's middle in r²SCAN (PAW, 480 eV). A barrier joins r²SCAN's Fermi level to the bulk's HSE06 band edges through the electrostatic potential in that middle, with spin–orbit coupling in the valence edge. It and the interface energy are means of the cell's two interfaces. The interface energy is against the bulk semiconductor and a bulk supercell of the strained contact that is free to distort, at the chemical potentials given, which are in the middle of any range that is left free, and against the pure element for any added atoms. That supercell has the area in which the cell was searched, and is at least 8 Å thick. The interface energy with no reservoir has each cell at the potentials that favour it least, of those that the two crystals allow. A relaxation has settled once its forces are under 0.12 eV/Å and the next step promises under 0.03 eV, or once they are under 0.35 eV/Å and two steps have gained under 0.03 eV.", "check_against_measurements": {"summary": "This method failed its comparison with measurements on such contacts. Against published electron barriers of 13 contacts on GaN and AlN, it was 1.16 eV off (root mean square), though studies of n-type and p-type layers differ by more than that among themselves. Within one study, the difference between two contacts was 1.00 eV off, which is worse than the 0.42 eV of predicting none. AlGaN₂, BN, most compounds and interface energies are unchecked. That comparison came before the search was made to favour stoichiometric faces, and a rerun of most of its cases was still worse than predicting none. The calculated gaps of GaN and AlN are 3.15 and 5.61 eV, against a measured 3.43 (Liu et al., MRS Proceedings) and 6.02 (Physical Review B 82, 075208, 2010). So these values are this method's, and aren't known to be a real contact's.", "properties": {}}, "notes": ["with one cell, the barrier is that of the arrangement found, and another search could give a different one", "every interface is clean and at 0 K; the search lets the outer 3 to 4 Å of each crystal mix, which for a reactive metal can take up most or all of the contact, as that may be only 11 Å thick", "the search is short and can miss the lowest arrangement, and the barriers have no image lowering or band bending", "the k-mesh is shifted to leave out the zone's centre, so states at a band's very edge aren't sampled; a negative barrier means that the Fermi level lies in the band, and its size is rough", "VASP supplied the band edges' small steps from the k-mesh to the true extrema, and the spin–orbit shift"], "electron_barrier_eV": 2.75, "hole_barrier_eV": 2.86, "hse06_band_gap_eV": 5.61, "interface_energy_J_per_m2": 1.29, "interface_energy_with_no_reservoir_J_per_m2": 1.86, "values_are": "means over the cells", "cells_without_a_result": 0, "barrier_standard_error_eV": 0.27, "barrier_standard_error_is": "from the 0.27 eV by which such a contact's cells usually scatter", "chemical_potentials_against_the_elements_eV": {"Al": -2.16, "N": -1.11, "Nb": -1.11}, "cells": [{"contact_face": "(311)", "contact_strains_percent": [-0.4, -3.8], "area_angstrom2": 61.8, "formula": "Al72N112Nb36", "electron_barrier_eV": 2.75, "hole_barrier_eV": 2.86, "interface_energy_J_per_m2": 1.29, "rough_electron_barriers_at_the_semiconductors_upper_and_lower_faces_from_the_field_in_its_middle_eV": [2.82, 2.68], "k_mesh": [4, 4, 1], "largest_force_eV_per_angstrom": 0.106, "relaxation_settled": true, "thickest_mixed_layer_angstrom": 0.0, "contact_atoms": 76, "contact_atoms_over_3.6_angstrom_from_the_semiconductors": 48, "structure_from_the_learned_potential": {"lattice_angstrom": [[6.212, 0.0, 0.0], [0.0, 9.947, 0.0], [1.508, 2.749, 37.639]], "species": ["N", "N", "N", "N", "Nb", "Nb", "Nb", "Nb", "N", "N", "N", "N", "Nb", "Nb", "Nb", "Nb", "N", "N", "N", "N", "N", "N", "N", "Al", "Al", "N", "Al", "Al", "Al", "Al", "N", "N", "N", "N", "Al", "Al", "N", "N", "N", "Al", "N", "Al", "Al", "Al", "N", "N", "N", "N", "Al", "Al", "Al", "Al", "Al", "N", "Al", "N", "Al", "N", "Al", "N", "Al", "N", "Al", "N", "Al", "N", "Al", "N", "Al", "N", "Al", "N", "Al", "N", "Al", "N", "Al", "N", "Al", "N", "Al", "N", "Al", "N", "Al", "N", "Al", "N", "Al", "N", "Al", "N", "Al", "N", "Al", "N", "Al", "N", "Al", "N", "Al", "N", "Al", "N", "Al", "N", "Al", "N", "Al", "N", "Al", "N", "Al", "N", "Al", "N", "Al", "N", "Al", "N", "Al", "N", "Al", "N", "Al", "N", "Al", "N", "Al", "N", "Al", "N", "Al", "Al", "N", "Al", "Al", "N", "N", "N", "N", "Al", "Al", "Al", "N", "Al", "N", "N", "Al", "N", "N", "N", "Al", "N", "Al", "Al", "N", "Al", "Al", "Al", "Al", "N", "N", "N", "N", "N", "N", "N", "Nb", "Nb", "Nb", "Nb", "N", "N", "N", "N", "Nb", "Nb", "Nb", "Nb", "N", "N", "N", "N", "Nb", "Nb", "Nb", "Nb", "N", "N", "N", "N", "Nb", "Nb", "Nb", "Nb", "N", "N", "N", "N", "Nb", "Nb", "Nb", "Nb", "N", "N", "N", "N", "Nb", "Nb", "Nb", "Nb", "N", "N", "N", "N", "Nb", "Nb", "Nb", "Nb"], "cartesian_positions_angstrom": [[3.874, 4.427, -15.314], [5.408, 9.49, -15.499], [0.813, 4.473, -15.315], [2.364, 9.523, -15.476], [0.782, 0.846, -14.662], [2.364, 5.92, -14.714], [5.44, 5.903, -14.736], [3.908, 0.898, -14.641], [5.448, 2.267, -14.197], [3.941, 7.112, -13.936], [2.303, 2.255, -14.211], [0.823, 7.105, -13.961], [0.739, 3.422, -13.274], [2.416, 8.474, -13.459], [5.522, 8.469, -13.468], [3.842, 3.414, -13.279], [2.324, 4.832, -12.953], [0.781, 9.931, -12.917], [5.433, 4.83, -12.959], [3.89, 9.933, -12.922], [2.919, 8.042, -11.261], [0.204, 3.064, -11.29], [6.026, 8.038, -11.26], [6.04, 5.018, -11.176], [3.26, 9.907, -11.13], [3.308, 3.057, -11.294], [0.154, -0.044, -11.129], [2.934, 5.011, -11.174], [1.399, 7.461, -10.359], [1.717, 2.466, -10.325], [1.394, 5.574, -10.296], [1.702, 0.604, -10.278], [4.498, 5.573, -10.298], [4.808, 0.604, -10.279], [4.504, 7.462, -10.36], [4.823, 2.466, -10.327], [1.502, 8.052, -8.549], [1.603, 3.086, -8.555], [4.607, 8.052, -8.55], [1.504, 4.985, -8.499], [4.708, 3.085, -8.556], [1.599, 9.945, -8.485], [4.611, 4.985, -8.499], [4.705, 9.945, -8.486], [3.062, 5.568, -7.622], [0.042, 0.6, -7.614], [6.167, 5.57, -7.622], [3.148, 0.599, -7.614], [6.169, 7.47, -7.631], [3.147, 2.496, -7.624], [3.063, 7.469, -7.631], [0.042, 2.497, -7.625], [3.112, 0.011, -5.815], [3.099, 8.06, -5.841], [3.101, 4.988, -5.819], [3.112, 3.089, -5.841], [6.217, 0.011, -5.816], [6.205, 8.06, -5.841], [6.206, 4.988, -5.819], [6.218, 3.089, -5.842], [1.553, 7.475, -4.931], [1.553, 5.576, -4.931], [1.553, 2.501, -4.931], [1.553, 0.602, -4.931], [4.659, 7.475, -4.931], [4.659, 5.576, -4.931], [4.659, 2.501, -4.931], [4.659, 0.602, -4.931], [4.659, 0.014, -3.138], [4.659, 8.062, -3.138], [4.659, 4.988, -3.138], [4.659, 3.089, -3.138], [1.553, 0.014, -3.138], [1.553, 8.062, -3.138], [1.553, 4.988, -3.138], [1.553, 3.089, -3.138], [3.106, 7.475, -2.242], [3.106, 5.576, -2.242], [3.106, 2.501, -2.242], [3.106, 0.602, -2.242], [6.212, 7.475, -2.242], [6.212, 5.576, -2.242], [6.212, 2.501, -2.242], [6.212, 0.602, -2.242], [6.212, 0.014, -0.448], [6.212, 8.062, -0.448], [6.212, 4.988, -0.448], [6.212, 3.089, -0.448], [3.106, 0.014, -0.448], [3.106, 8.062, -0.448], [3.106, 4.988, -0.448], [3.106, 3.089, -0.448], [4.659, 7.475, 0.448], [4.659, 5.576, 0.448], [4.659, 2.501, 0.448], [4.659, 0.602, 0.448], [1.553, 7.475, 0.448], [1.553, 5.576, 0.448], [1.553, 2.501, 0.448], [1.553, 0.602, 0.448], [1.553, 0.014, 2.242], [1.553, 8.062, 2.242], [1.553, 4.988, 2.242], [1.553, 3.089, 2.242], [4.659, 0.014, 2.242], [4.659, 8.062, 2.242], [4.659, 4.988, 2.242], [4.659, 3.089, 2.242], [6.212, 7.475, 3.138], [6.212, 5.576, 3.138], [6.212, 2.501, 3.138], [6.212, 0.602, 3.138], [3.106, 7.475, 3.138], [3.106, 5.576, 3.138], [3.106, 2.501, 3.138], [3.106, 0.602, 3.138], [3.106, 0.014, 4.931], [3.106, 8.062, 4.931], [3.106, 4.988, 4.931], [3.106, 3.089, 4.931], [6.212, 0.014, 4.931], [6.212, 8.062, 4.931], [6.212, 4.988, 4.931], [6.212, 3.089, 4.931], [1.559, 7.473, 5.822], [1.558, 5.576, 5.842], [1.547, 2.503, 5.816], [1.547, 0.603, 5.838], [4.665, 7.473, 5.822], [4.664, 5.575, 5.842], [4.653, 2.503, 5.816], [4.653, 0.603, 5.839], [4.633, 9.956, 7.62], [1.527, 9.956, 7.619], [4.622, 3.089, 7.612], [4.688, 4.989, 7.633], [1.582, 4.989, 7.633], [1.515, 3.089, 7.611], [1.593, 8.062, 7.622], [4.7, 8.062, 7.622], [6.172, 0.604, 8.543], [6.164, 2.508, 8.492], [3.057, 2.508, 8.491], [0.053, 7.468, 8.512], [3.065, 0.604, 8.541], [3.159, 7.469, 8.511], [0.043, 5.573, 8.555], [3.15, 5.573, 8.553], [6.11, 9.958, 10.311], [6.073, 3.09, 10.278], [2.966, 3.09, 10.276], [0.143, 8.071, 10.305], [3.0, 9.958, 10.307], [3.249, 8.071, 10.303], [0.103, 5.004, 10.358], [3.209, 5.004, 10.356], [1.39, 0.633, 11.322], [1.381, 2.546, 11.198], [1.733, 7.472, 11.237], [4.487, 2.545, 11.194], [4.839, 7.473, 11.237], [4.493, 0.63, 11.317], [1.713, 5.585, 11.307], [4.818, 5.587, 11.309], [0.782, 3.312, 12.856], [3.893, 3.318, 12.844], [2.239, 8.393, 12.868], [5.341, 8.394, 12.873], [0.779, 9.792, 13.2], [5.295, 4.782, 13.379], [2.193, 4.776, 13.374], [3.886, 9.788, 13.189], [3.786, 6.124, 13.934], [2.318, 1.005, 14.158], [0.666, 6.112, 13.903], [5.374, 0.997, 14.14], [0.705, 2.37, 14.589], [5.38, 7.335, 14.697], [3.827, 2.435, 14.613], [2.232, 7.318, 14.675], [5.422, 3.723, 15.441], [2.241, 3.69, 15.422], [3.79, 8.746, 15.26], [0.728, 8.805, 15.257], [5.348, 0.023, 16.15], [2.307, 0.082, 16.186], [0.753, 5.192, 15.919], [3.805, 5.099, 15.879], [2.329, 6.434, 16.832], [5.333, 6.365, 16.819], [3.878, 1.512, 16.692], [0.676, 1.444, 16.668], [0.682, 7.82, 17.261], [3.864, 7.914, 17.335], [2.245, 2.693, 17.508], [5.423, 2.777, 17.566], [3.78, 4.153, 17.968], [0.784, 4.228, 17.98], [5.446, 9.118, 18.273], [2.221, 9.049, 18.246], [2.321, 5.487, 18.911], [5.353, 5.387, 18.856], [3.805, 0.538, 18.661], [0.765, 0.638, 18.718], [5.336, 1.796, 19.604], [2.342, 1.863, 19.613], [0.679, 6.85, 19.3], [3.9, 6.922, 19.333], [3.872, 3.333, 20.067], [0.702, 3.247, 20.006], [5.444, 8.146, 20.308], [2.258, 8.057, 20.242], [0.785, 9.601, 20.759], [3.801, 9.533, 20.747], [2.241, 4.517, 20.883], [5.444, 4.576, 20.904], [5.37, 0.835, 21.662], [2.317, 0.912, 21.692], [0.763, 6.006, 21.418], [3.816, 5.947, 21.385]]}, "structure_relaxed_in_r2scan": {"lattice_angstrom": [[6.212, 0.0, 0.0], [0.0, 9.947, 0.0], [1.56, 2.793, 37.683]], "species": ["N", "N", "N", "N", "Nb", "Nb", "Nb", "Nb", "N", "N", "N", "N", "Nb", "Nb", "Nb", "Nb", "N", "N", "N", "N", "N", "N", "N", "Al", "Al", "N", "Al", "Al", "Al", "Al", "N", "N", "N", "N", "Al", "Al", "N", "N", "N", "Al", "N", "Al", "Al", "Al", "N", "N", "N", "N", "Al", "Al", "Al", "Al", "Al", "N", "Al", "N", "Al", "N", "Al", "N", "Al", "N", "Al", "N", "Al", "N", "Al", "N", "Al", "N", "Al", "N", "Al", "N", "Al", "N", "Al", "N", "Al", "N", "Al", "N", "Al", "N", "Al", "N", "Al", "N", "Al", "N", "Al", "N", "Al", "N", "Al", "N", "Al", "N", "Al", "N", "Al", "N", "Al", "N", "Al", "N", "Al", "N", "Al", "N", "Al", "N", "Al", "N", "Al", "N", "Al", "N", "Al", "N", "Al", "N", "Al", "N", "Al", "N", "Al", "N", "Al", "N", "Al", "N", "Al", "Al", "N", "Al", "Al", "N", "N", "N", "N", "Al", "Al", "Al", "N", "Al", "N", "N", "Al", "N", "N", "N", "Al", "N", "Al", "Al", "N", "Al", "Al", "Al", "Al", "N", "N", "N", "N", "N", "N", "N", "Nb", "Nb", "Nb", "Nb", "N", "N", "N", "N", "Nb", "Nb", "Nb", "Nb", "N", "N", "N", "N", "Nb", "Nb", "Nb", "Nb", "N", "N", "N", "N", "Nb", "Nb", "Nb", "Nb", "N", "N", "N", "N", "Nb", "Nb", "Nb", "Nb", "N", "N", "N", "N", "Nb", "Nb", "Nb", "Nb", "N", "N", "N", "N", "Nb", "Nb", "Nb", "Nb"], "cartesian_positions_angstrom": [[3.874, 4.427, -15.271], [5.414, 9.475, -15.474], [0.767, 4.421, -15.274], [2.308, 9.472, -15.48], [0.789, 0.84, -14.678], [2.324, 5.905, -14.704], [5.433, 5.903, -14.702], [3.885, 0.846, -14.674], [5.41, 2.222, -14.178], [3.924, 7.089, -13.887], [2.302, 2.221, -14.169], [0.818, 7.087, -13.882], [0.701, 3.407, -13.318], [2.413, 8.436, -13.492], [5.523, 8.434, -13.491], [3.804, 3.408, -13.32], [2.313, 4.833, -12.939], [0.74, 9.944, -12.931], [5.421, 4.832, -12.938], [3.848, 9.944, -12.932], [2.926, 8.055, -11.233], [0.21, 3.071, -11.278], [6.032, 8.052, -11.232], [6.049, 5.014, -11.182], [3.256, 9.91, -11.144], [3.316, 3.075, -11.275], [0.149, -0.038, -11.144], [2.942, 5.016, -11.183], [1.401, 7.472, -10.365], [1.728, 2.479, -10.343], [1.399, 5.585, -10.294], [1.7, 0.614, -10.284], [4.506, 5.584, -10.294], [4.806, 0.615, -10.283], [4.506, 7.472, -10.365], [4.833, 2.48, -10.342], [1.502, 8.063, -8.535], [1.604, 3.093, -8.549], [4.609, 8.063, -8.535], [1.507, 4.992, -8.511], [4.709, 3.093, -8.548], [1.599, 9.955, -8.5], [4.613, 4.992, -8.512], [4.705, 9.955, -8.5], [3.064, 5.576, -7.619], [0.042, 0.607, -7.611], [6.17, 5.576, -7.618], [3.148, 0.607, -7.612], [6.17, 7.477, -7.635], [3.149, 2.503, -7.633], [3.064, 7.477, -7.636], [0.043, 2.504, -7.634], [3.111, 0.012, -5.825], [3.099, 8.062, -5.832], [3.101, 4.99, -5.829], [3.112, 3.09, -5.835], [6.217, 0.012, -5.824], [6.205, 8.062, -5.832], [6.207, 4.99, -5.828], [6.218, 3.09, -5.836], [1.553, 7.475, -4.931], [1.553, 5.576, -4.931], [1.553, 2.501, -4.931], [1.553, 0.602, -4.931], [4.659, 7.475, -4.931], [4.659, 5.576, -4.931], [4.659, 2.501, -4.931], [4.659, 0.602, -4.931], [4.659, 0.014, -3.138], [4.659, 8.062, -3.138], [4.659, 4.988, -3.138], [4.659, 3.089, -3.138], [1.553, 0.014, -3.138], [1.553, 8.062, -3.138], [1.553, 4.988, -3.138], [1.553, 3.089, -3.138], [3.106, 7.475, -2.242], [3.106, 5.576, -2.242], [3.106, 2.501, -2.242], [3.106, 0.602, -2.242], [6.212, 7.475, -2.242], [6.212, 5.576, -2.242], [6.212, 2.501, -2.242], [6.212, 0.602, -2.242], [6.212, 0.014, -0.448], [6.212, 8.062, -0.448], [6.212, 4.988, -0.448], [6.212, 3.089, -0.448], [3.106, 0.014, -0.448], [3.106, 8.062, -0.448], [3.106, 4.988, -0.448], [3.106, 3.089, -0.448], [4.659, 7.475, 0.448], [4.659, 5.576, 0.448], [4.659, 2.501, 0.448], [4.659, 0.602, 0.448], [1.553, 7.475, 0.448], [1.553, 5.576, 0.448], [1.553, 2.501, 0.448], [1.553, 0.602, 0.448], [1.553, 0.014, 2.242], [1.553, 8.062, 2.242], [1.553, 4.988, 2.242], [1.553, 3.089, 2.242], [4.659, 0.014, 2.242], [4.659, 8.062, 2.242], [4.659, 4.988, 2.242], [4.659, 3.089, 2.242], [6.212, 7.475, 3.138], [6.212, 5.576, 3.138], [6.212, 2.501, 3.138], [6.212, 0.602, 3.138], [3.106, 7.475, 3.138], [3.106, 5.576, 3.138], [3.106, 2.501, 3.138], [3.106, 0.602, 3.138], [3.106, 0.014, 4.931], [3.106, 8.062, 4.931], [3.106, 4.988, 4.931], [3.106, 3.089, 4.931], [6.212, 0.014, 4.931], [6.212, 8.062, 4.931], [6.212, 4.988, 4.931], [6.212, 3.089, 4.931], [1.559, 7.472, 5.828], [1.559, 5.574, 5.835], [1.547, 2.502, 5.827], [1.548, 0.601, 5.835], [4.665, 7.472, 5.828], [4.665, 5.574, 5.834], [4.653, 2.502, 5.827], [4.653, 0.601, 5.835], [4.629, 9.957, 7.631], [1.522, 9.958, 7.631], [4.62, 3.091, 7.61], [4.688, 4.991, 7.638], [1.583, 4.991, 7.639], [1.514, 3.091, 7.61], [1.59, 8.063, 7.614], [4.697, 8.063, 7.613], [6.168, 0.607, 8.541], [6.162, 2.51, 8.506], [3.056, 2.511, 8.507], [0.049, 7.473, 8.518], [3.062, 0.607, 8.539], [3.155, 7.473, 8.517], [0.043, 5.578, 8.54], [3.15, 5.578, 8.541], [6.09, 9.961, 10.331], [6.072, 3.102, 10.279], [2.966, 3.102, 10.279], [0.139, 8.078, 10.293], [2.981, 9.961, 10.329], [3.243, 8.079, 10.292], [0.108, 5.013, 10.366], [3.213, 5.014, 10.367], [1.375, 0.638, 11.306], [1.384, 2.544, 11.198], [1.727, 7.474, 11.241], [4.491, 2.548, 11.197], [4.832, 7.475, 11.24], [4.479, 0.641, 11.306], [1.708, 5.598, 11.283], [4.815, 5.598, 11.281], [0.844, 3.301, 12.849], [3.95, 3.302, 12.848], [2.255, 8.39, 12.846], [5.356, 8.391, 12.845], [0.876, 9.805, 13.248], [5.286, 4.82, 13.404], [2.184, 4.819, 13.404], [3.98, 9.813, 13.233], [3.78, 6.145, 13.859], [2.344, 1.043, 14.121], [0.675, 6.145, 13.864], [5.445, 1.042, 14.129], [0.732, 2.442, 14.61], [5.379, 7.34, 14.678], [3.829, 2.448, 14.613], [2.28, 7.338, 14.681], [5.432, 3.742, 15.42], [2.327, 3.746, 15.425], [3.851, 8.801, 15.246], [0.743, 8.793, 15.246], [5.436, 0.071, 16.195], [2.324, 0.069, 16.187], [0.798, 5.215, 15.918], [3.908, 5.224, 15.92], [2.332, 6.416, 16.854], [5.449, 6.419, 16.856], [3.881, 1.5, 16.665], [0.784, 1.507, 16.667], [0.767, 7.892, 17.3], [3.872, 7.878, 17.296], [2.338, 2.735, 17.561], [5.434, 2.728, 17.552], [3.887, 4.21, 17.969], [0.77, 4.201, 17.971], [5.417, 9.096, 18.284], [2.322, 9.103, 18.281], [2.321, 5.414, 18.894], [5.435, 5.428, 18.9], [3.872, 0.635, 18.725], [0.759, 0.622, 18.718], [5.422, 1.857, 19.643], [2.306, 1.848, 19.646], [0.778, 6.9, 19.356], [3.872, 6.893, 19.359], [3.856, 3.332, 20.063], [0.76, 3.339, 20.071], [5.426, 8.119, 20.338], [2.32, 8.134, 20.342], [0.755, 9.593, 20.768], [3.872, 9.595, 20.77], [2.312, 4.587, 20.949], [5.412, 4.578, 20.946], [5.41, 0.847, 21.701], [2.301, 0.84, 21.7], [0.753, 6.014, 21.446], [3.869, 6.016, 21.453]]}}], "notes_on_the_results": {"notes": ["at this strain the contact's ideal crystal is unstable, and distorts in the cell as it does in the bulk; the interface energy is rough, since a thin film needn't distort just as that bulk does, and each 0.03 eV an atom between them is worth about 0.3 J/m², or 23% of the interface energy", "the search could add or remove atoms at the chemical potentials given, as if from a reservoir, and the interface energy includes what that gained; had the two crystals been their only source, with pure elements left over, the same cells would give 1.86 J/m², or less if those elements reacted in turn"]}, "run_times": ["structure search with the learned potential PET-MAD, 2 runs (220 to 225 atoms): 2,432 to 2,434 s each on 16 vCPUs (Intel Xeon).", "r²SCAN relaxation in our DFT code (220 atoms): 390 s on 16 vCPUs (AMD EPYC).", "r²SCAN single point in our DFT code (220 atoms): 1,361 s on 16 vCPUs (Intel Xeon).", "relaxation of the strained bulk contact with the learned potential PET-MAD (2 atoms): 20 s on 4 vCPUs (AMD EPYC).", "relaxations of a shaken bulk supercell with the learned potential PET-MAD (48 atoms): 43 s on 16 vCPUs (AMD EPYC).", "r²SCAN relaxation of a bulk supercell of the contact in our DFT code (48 atoms): 146 s on 16 vCPUs (Intel Xeon).", "r²SCAN single point of a bulk supercell of the contact in our DFT code, 2 runs (48 atoms): 42 to 71 s each on 16 vCPUs (AMD EPYC, Intel Xeon).", "r²SCAN single points of the bulk references in our DFT code (2 atoms): 8 s on 16 vCPUs (Intel Xeon)."]}